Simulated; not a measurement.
{"material": "amorphous Ge₃₀Se₇₀", "family": "selector and phase-change alloys", "design": {"base": "Se", "second": "Ge", "second_percent": 30, "third": null, "third_percent": 0, "fourth": null, "fourth_percent": 0}, "nominal_atomic_percent": {"Ge": 30.0, "Se": 70.0}, "method": "One cell of this glass, which learned potentials quenched from the melt and DFT then relaxed. One cell's values scatter about the glass's. The melts were cooled under a load, which was chosen to bring six trial glasses near their measured densities. So fast a quench leaves more disorder than a real glass has, and the composition may really crystallise or unmix. VASP then calculated the cells in r²SCAN+rVV10 at one k-point, without spin. A learned potential proposes how the ions follow a strain or a field, and directions in which it slides are pinned. That can leave one cell's modulus a fifth too high. The moduli are Voigt's averages, an upper bound. Neighbours are counted within 0.4 Å of the sum of their covalent radii but not across four-membered rings, and their means are over the atoms. The mean bond length averages each kind of bond's median. The formation energy is from the elements' crystals and molecules, with no correction. The electrons' responses are plain r²SCAN's. The spectrum is of independent electrons on a finer mesh, with the empty bands raised by HSE06's shift. Tauc's line is fitted where α is 100,000 to 400,000 per cm. The index is at 1550 nm, from that spectrum alone. The index leaves out the defects' absorption, below the Tauc gap or under 0.25 eV in r²SCAN. A nearly gapless cell's index can be a fifth from the others'.", "check_against_measurements": {"summary": "Against measurements on chalcogenide films and glasses, this method's mean error, and its root-mean-square error in a change, were: density 3% low and 4% (32 cases, and 1 with no value); Young's modulus 14% low and 20% (32 cases); index 7% high and 11% (18 cases); dielectric constant κ 4% high and 24% (8 cases, and 2 with no value); Tauc gap 22% low and 29% (27 cases). Over amorphous materials of all sorts, they were 1% high and 2% for 50 bond lengths, and 1% high and 13% for 53 coordination numbers. Between like materials the Tauc gap did no better than predicting no change. There were too few cases to judge dielectric constant κ. No formation energy or thermal conductivity was compared.", "properties": {"density": {"bar": "met", "least_change_taken_as_resolved": "10%"}, "Young's modulus": {"bar": "missed, with an error in a change of 20%, against a bar of 13% and 44% for predicting no change", "least_change_taken_as_resolved": "22%"}, "refractive index": {"bar": "missed, with an error in a change of 11%, against a bar of 3.5% and 22% for predicting no change", "least_change_taken_as_resolved": "13%"}, "mean bond length": {"bar": "missed, with an error in a change of 2.7% among films, against a bar of 2% and 22% for predicting no change", "least_change_taken_as_resolved": "4%"}, "mean coordination number": {"bar": "missed, with an error in a change of 13% (15% among films), against a bar of 10% and 69% for predicting no change", "least_change_taken_as_resolved": "17%"}}, "failed": {"Tauc gap, between like materials": "an error in a change of 29%, against a bar of 9% and 24% for predicting no change"}}, "atoms_in_the_cell": {"Ge": 30, "Se": 70}, "density_g_per_cm3": 4.017, "youngs_modulus_gpa": 12.378, "mean_coordination": 2.62, "mean_bond_length_angstrom": 2.376, "formation_energy_ev_per_atom": -0.175, "bulk_modulus_gpa": 9.383, "shear_modulus_gpa": 4.835, "failures": [], "structure_from_the_learned_potential": {"cubic_cell_side_angstrom": 14.612, "positions_angstrom": {"Ge": [[8.73, 6.419, 1.935], [4.358, 11.203, 8.674], [11.267, 0.776, 4.256], [1.56, 4.86, 1.304], [8.913, 7.933, 13.431], [6.069, 8.779, 7.803], [8.531, 8.464, 5.28], [13.829, 6.068, 10.607], [11.635, 0.934, 0.421], [2.979, 1.594, 5.64], [11.957, 14.569, 9.382], [13.168, 11.473, 8.117], [2.147, 5.428, 9.654], [10.547, 12.885, 12.799], [9.623, 1.83, 9.232], [3.936, 11.412, 1.701], [10.75, 10.082, 6.734], [1.64, 12.421, 9.725], [4.611, 14.142, 10.959], [1.258, 9.476, 2.524], [0.363, 6.944, 4.378], [8.85, 2.851, 5.752], [2.6, 3.982, 12.895], [4.084, 13.965, 3.978], [12.938, 12.694, 2.046], [1.87, 4.367, 6.423], [6.855, 3.548, 2.582], [7.632, 14.434, 11.267], [13.553, 3.948, 13.778], [8.715, 6.941, 10.551]], "Se": [[1.198, 7.401, 10.553], [3.74, 11.766, 11.02], [4.745, 0.203, 1.806], [2.869, 12.825, 7.721], [11.326, 11.097, 1.376], [13.648, 14.268, 0.447], [3.193, 9.252, 1.18], [6.476, 7.161, 1.719], [0.146, 4.15, 9.502], [11.94, 2.344, 9.471], [3.836, 4.393, 10.933], [8.083, 3.1, 8.013], [7.796, 6.043, 12.581], [12.877, 5.994, 12.769], [12.277, 13.238, 4.263], [9.001, 0.603, 4.979], [5.505, 12.095, 0.074], [10.991, 3.91, 5.455], [9.804, 14.218, 8.476], [9.82, 8.847, 11.464], [13.608, 13.795, 7.805], [0.672, 11.928, 2.746], [9.681, 8.06, 7.307], [6.666, 11.08, 8.251], [10.383, 5.514, 9.513], [12.164, 7.021, 9.193], [9.718, 14.254, 14.552], [4.071, 2.646, 14.136], [2.791, 0.967, 10.516], [14.395, 5.515, 6.148], [5.841, 10.047, 13.603], [1.828, 14.573, 4.399], [0.993, 14.204, 11.141], [2.092, 12.859, 1.099], [11.718, 10.954, 13.704], [9.663, 6.747, 4.103], [8.804, 4.144, 1.373], [5.11, 0.504, 5.775], [3.364, 5.721, 7.649], [2.217, 6.339, 3.035], [10.946, 11.15, 8.857], [8.61, 12.282, 11.592], [5.866, 0.145, 12.835], [13.868, 4.365, 1.472], [11.639, 2.605, 13.377], [2.19, 6.032, 13.974], [10.426, 7.38, 0.554], [13.063, 10.123, 6.153], [6.201, 8.185, 5.484], [6.266, 14.304, 9.295], [6.864, 1.18, 2.053], [6.57, 7.136, 9.459], [11.335, 2.177, 2.374], [1.629, 2.246, 7.482], [5.222, 5.111, 1.81], [14.154, 8.326, 1.369], [1.457, 9.044, 4.852], [12.347, 2.038, 5.931], [12.967, 7.59, 3.256], [2.815, 2.81, 1.534], [9.319, 10.705, 4.926], [8.828, 1.825, 11.471], [12.446, 13.535, 11.482], [7.862, 9.593, 0.15], [4.458, 11.622, 4.008], [0.16, 10.59, 9.672], [3.093, 3.681, 4.533], [3.689, 9.01, 8.192], [0.625, 2.652, 12.782], [6.973, 4.021, 4.913]]}}, "structure_relaxed_by_dft": {"cubic_cell_side_angstrom": 14.714, "positions_angstrom": {"Ge": [[8.726, 6.667, 1.971], [4.412, 11.289, 8.771], [11.226, 0.797, 4.258], [1.549, 4.902, 1.325], [9.061, 7.889, 13.461], [6.165, 8.84, 7.999], [8.592, 8.603, 5.437], [13.952, 5.901, 10.665], [11.773, 0.827, 0.482], [2.899, 1.59, 5.439], [12.093, 14.562, 9.481], [13.35, 11.519, 8.236], [2.221, 5.425, 9.728], [10.676, 12.906, 12.909], [9.756, 1.753, 9.363], [3.614, 11.692, 1.274], [10.88, 10.166, 6.902], [1.711, 12.603, 9.76], [4.683, 14.247, 11.082], [0.959, 9.776, 2.638], [0.443, 6.997, 4.456], [8.926, 2.855, 5.912], [2.691, 4.12, 13.048], [3.946, 14.099, 3.631], [13.044, 12.717, 2.238], [1.956, 4.388, 6.441], [6.982, 3.69, 2.719], [7.721, 14.472, 11.428], [13.755, 3.811, 13.908], [8.911, 6.858, 10.585]], "Se": [[1.131, 7.366, 10.554], [3.721, 11.884, 11.093], [4.665, 0.243, 1.522], [2.989, 12.944, 7.763], [11.333, 11.26, 1.435], [13.799, 14.344, 0.701], [2.586, 9.592, 0.924], [6.502, 7.297, 1.448], [0.298, 4.021, 9.624], [12.09, 2.227, 9.56], [3.925, 4.537, 11.086], [8.225, 3.084, 8.218], [8.053, 5.919, 12.631], [12.912, 5.756, 12.773], [12.099, 13.333, 4.349], [9.039, 0.615, 5.188], [5.347, 11.844, 14.329], [11.025, 3.943, 5.45], [9.92, 14.24, 8.588], [10.091, 8.718, 11.493], [13.726, 13.844, 7.864], [0.27, 11.916, 3.337], [9.797, 8.136, 7.426], [6.737, 11.151, 8.438], [10.463, 5.426, 9.375], [12.332, 6.834, 9.169], [9.829, 14.318, 14.588], [4.339, 3.167, 14.414], [2.918, 1.021, 10.551], [14.631, 5.611, 6.294], [5.71, 9.713, 13.486], [1.706, 0.126, 4.049], [1.045, 14.445, 11.096], [2.489, 13.641, 0.719], [11.833, 11.02, 13.889], [9.602, 6.895, 4.17], [8.89, 4.387, 1.486], [4.979, 0.418, 5.534], [3.514, 5.608, 7.755], [2.201, 6.465, 2.98], [11.138, 11.2, 9.041], [8.712, 12.316, 11.712], [5.93, 0.163, 12.961], [13.969, 4.289, 1.504], [11.884, 2.434, 13.472], [1.983, 6.128, 14.055], [10.472, 7.61, 0.627], [13.187, 10.15, 6.295], [6.275, 8.249, 5.694], [6.377, 14.357, 9.431], [6.883, 1.462, 2.014], [6.689, 7.25, 9.705], [11.052, 2.11, 2.3], [1.591, 2.213, 7.343], [5.392, 5.512, 2.627], [14.054, 8.398, 1.569], [1.579, 9.067, 4.858], [12.485, 2.127, 5.762], [13.039, 7.532, 3.488], [2.798, 2.831, 1.43], [9.399, 10.853, 5.152], [8.981, 1.729, 11.613], [12.596, 13.449, 11.541], [7.795, 9.528, 14.603], [4.251, 11.748, 3.598], [0.296, 10.706, 9.768], [3.034, 3.761, 4.441], [3.78, 9.058, 8.362], [0.832, 2.615, 12.943], [7.12, 4.088, 5.09]]}}, "run_times": ["melt and quench on a learned NEP in LAMMPS, and an anneal on PET-MAD-S 1.6, 6 runs (100 atoms): 702 to 845 s each on 4 vCPUs (AMD EPYC, Intel Xeon).", "r²SCAN+rVV10 relaxation in VASP, 6 runs (100 atoms): 324 to 1,566 s each on 16 vCPUs (AMD EPYC, Intel Xeon).", "r²SCAN response to a field in VASP, 4 runs (100 atoms): 1,149 to 2,587 s each on 16 vCPUs (AMD EPYC, Intel Xeon).", "r²SCAN+rVV10 force constants in VASP, 4 runs (100 atoms): 496 to 670 s each on 16 vCPUs (AMD EPYC).", "r²SCAN+rVV10 elastic constants in VASP, 6 runs (100 atoms): 757 to 1,183 s each on 16 vCPUs (AMD EPYC, Intel Xeon).", "HSE06 levels in VASP, 4 runs (100 atoms): 161 to 279 s each on 16 vCPUs (AMD EPYC, Intel Xeon).", "r²SCAN optical spectrum in VASP, 4 runs (100 atoms): 405 to 673 s each on 16 vCPUs (AMD EPYC, Intel Xeon)."]}